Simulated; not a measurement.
{"formula": "YMgIn", "space_group": "P-62m", "property": "orbital make-up of the electronic states", "method": {"name": "r²SCAN, with Löwdin's projections of the states", "program": "our DFT code", "known_error": "In our tests on 61 crystals, our DFT code and VASP agreed within 0.05 eV on a centre and 1 point on a share nine times in ten, but another choice of orbitals often changes a share by 10 to 60% of itself, and typically moves a centre by 0.1 eV, or by 0.3 for an early metal's d and 0.7 for a metal's p."}, "notes": ["Our DFT code projects the states on free atoms' orbitals, made orthogonal by Löwdin's method, and our own script averages over energy, so counts and shares are approximate.", "A shell's centre is the mean energy of the middle 80% of its filled states, over all its element's atoms, and its marks are the means around their 10% and 90% points. Its count includes its share of the bonds, so a formally empty shell has one too.", "Energies are from the Fermi level, and states are counted down to −17 eV. A shell may have gaps between its marks, so its centre is a mean and needn't be a level. Weight in a distant band can pull a mark far out, and the centre too.", "Densities of states are of both spins, and are converged to about 5%, except beside narrow peaks and in dips. Those at the Fermi level are averaged over about 0.1 eV, so beside a steep edge they take in its tail.", "The rest of the states lies in shells that aren't named, such as most elements' outer s, or in no orbital, as between the atoms. Most metals' empty p shells aren't projected on, so their neighbours' counts and shares take in part of that weight.", "The d shell of Y is wide enough to take in part of the neighbours' states, so its weight in the filled states and at the Fermi level can be too high.", "These states are calculated without spin–orbit coupling, which would split In 5p."], "structure": {"cell": {"a": 7.523, "c": 4.665}, "sites": [["Y", "3f", 0.4341, 0, 0], ["Mg", "3g", 0.7587, 0, 0.5], ["In", "1a", 0, 0, 0], ["In", "2d", "1/3", "2/3", 0.5]], "relaxed_in": "r²SCAN", "starting_structure": "a calculated one from the Materials Project"}, "values": {"filled_shells": {"Y 4d": {"electrons_per_atom": 2.1, "centre_eV": -1.82, "lower_mark_eV": -5.2, "upper_mark_eV": -0.6}, "In 5s": {"electrons_per_atom": 1.3, "centre_eV": -6.03, "lower_mark_eV": -7.3, "upper_mark_eV": -3.2}, "In 5p": {"electrons_per_atom": 3.2, "centre_eV": -2.0, "lower_mark_eV": -4.1, "upper_mark_eV": -0.8}}, "states_at_the_fermi_level_per_eV_per_atom": 0.13, "mean_states_per_eV_per_atom_in_ranges_from_the_fermi_level": {"−1.5 to 0 eV": 0.6, "−0.3 to 0 eV": 0.094, "0 to 0.3 eV": 0.3, "0 to 1.5 eV": 0.7}, "shares_at_the_fermi_level_percent": {"Y 4d": 67, "In 5p": 21, "the rest": 12}, "states_at_the_fermi_level_per_eV_per_atom_of_its_element": {"Y 4d": 0.26, "In 5s": 0.001, "In 5p": 0.081}}, "ground_state": {"method": "r²SCAN", "program": "our DFT code", "energy_above_hull_meV_per_atom": 0, "magnetic_order": "none"}, "notes_on_the_results": {"notes": ["Within 1.5 eV of the Fermi level the density of states, per eV and atom and averaged over about 0.1 eV, is highest (0.97) at −1.15 eV. It stays above half of that from −1.93 to −0.53 eV. Within 1.5 eV of the Fermi level it is lowest (0.090) at −0.15 eV."]}, "run_times": {"this_property": ["Our DFT code, r²SCAN single point with density of states (9 atoms, 288 k-points, 1,400-point k-mesh for the density of states): 11 s on 16 vCPUs (AMD EPYC)."]}}